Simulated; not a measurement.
{"formula": "ZrFeIrGa", "space_group": "F-43m", "property": "band gap", "method": {"name": "HSE06, without phonons or spin–orbit coupling", "program": "dft", "known_error": "In our tests HSE06 closed several narrow gaps, of up to 0.3 eV, and an optical one of 0.75 eV. A zero can also be false where the real crystal has a lower symmetry."}, "notes": ["The remaining notes are on the crystal's structure and ground state.", "r²SCAN puts the magnetic metals Cr, Fe and Co too low in energy beside many of their compounds, so one that has been made can seem unstable, most of all where that element is among its competing phases.", "r²SCAN can give a metal moments that are too large, or that the real one lacks, and can choose the wrong order."], "caution": "The crystal's structure or ground state is in some doubt; see the notes after the results.", "values": {"band_gap_eV": 0.0}, "structure": {"cell": {"a": 6.265}, "sites": [["Zr", "4a", 0, 0, 0], ["Fe", "4c", 0.25, 0.25, 0.25], ["Ir", "4d", 0.75, 0.75, 0.75], ["Ga", "4b", 0.5, 0.5, 0.5]], "relaxed_in": "r²SCAN", "starting_structure": "a calculated one from the Open Quantum Materials Database"}, "ground_state": {"method": "r²SCAN", "program": "dft", "energy_above_hull_meV_per_atom": 196, "band_gap_eV": 0.0, "band_gap_with_spin_orbit_eV": 0.0, "magnetic_order": "antiferromagnetic"}, "notes_on_the_results": {"notes": ["The bands touch, cross or nearly do, so any gap is under 0.05 eV.", "The band edges aren't followed once the gap has closed, so how far the bands overlap or have crossed is unknown.", "HSE06's result is from a start with a U on the d or f orbitals (but none in the result).", "From the usual start a spin shrank or turned over, and the run ended 122 meV per atom higher, with no atom moved.", "The remaining notes are on the crystal's structure and ground state.", "In its magnetic order, a distortion strains the crystal by up to 1.5%, which is averaged out in the structure that is given."]}, "run_times": {"this_property": ["HSE06 single point with band energies, 3 runs (8 atoms, 108 k-points, spin-polarised): from 2.1 min (bands at 3 k-points) to 4.5 min (bands at 9 k-points) on 16 vCPUs (AMD EPYC), summing to 11 min.", "HSE06 single point (8 atoms, 108 k-points, spin-polarised): 68 s on 16 vCPUs (AMD EPYC).", "Together these used 3.1 vCPU-hours."]}}